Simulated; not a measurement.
{"formula": "Mg4Cu3Ag", "space_group": "P4/mmm", "property": "optical response and colour of a metal", "method": {"name": "r²SCAN", "program": "dft", "known_error": "In our tests on 21 metals, its reflectance near 633 nm missed the measured one by 4 percentage points in the median, but by 19 to 28 in copper, TiN and AuAl₂, and in an earlier test by 38 in VN."}, "notes": ["The spectrum is that of independent particles, without local fields or spin–orbit coupling. The free electrons' damping isn't calculated, but taken as 0.1 eV. The transitions between bands are smeared by 0.1 eV, and their lifetimes, which would smooth peaks and dips, are left out.", "A reflectance is a flat surface's at normal incidence, and the colour is that of its mirror reflection in daylight. They and ε are means over polarisations. The film is free-standing and has that mean ε, and the sunlight is AM1.5G. The sphere is far smaller than the wavelength, and a value for a range is a mean over photon energy. The dip is the lowest clear local minimum from 390 to 750 nm, and its place is only rough.", "r²SCAN puts the filled d bands of Cu too high, so any transitions from them begin too low, in a true metal by some tenths of an eV.", "The lowest plasmon is taken as the first energy at which ε₁ rises through zero with an ε₂ under 2, or under 5 if that zero is sharp. The strongest peak of energy loss can lie far higher. Over 8 eV ε₁ often grazes zero, so the plasmon can be many eV wide, and another zero could have counted. Its energy hasn't been tested against measurement."], "structure": {"cell": {"a": 4.439, "c": 6.463}, "sites": [["Mg", "4i", 0, 0.5, 0.2407], ["Cu", "1a", 0, 0, 0], ["Cu", "1b", 0, 0, 0.5], ["Cu", "1c", 0.5, 0.5, 0], ["Ag", "1d", 0.5, 0.5, 0.5]], "relaxed_in": "r²SCAN", "starting_structure": "a calculated one from the Alexandria database"}, "values": {"unscreened_plasma_energy_of_free_electrons_eV": 8.43, "least_unscreened_plasma_energy_over_polarisations_eV": 8.35, "polarisation_of_plasmon_and_onset": "none, as they are those of the mean ε", "lowest_plasmon_eV": 11.24, "interband_onset_eV": null, "reflectance_percent": {"450 nm": 82, "550 nm": 82, "633 nm": 73, "650 nm": 71}, "permittivity_at_633_nm": {"ε1": -18, "ε2": 23}, "dip_in_reflectance": {"wavelength_nm": 690, "reflectance_percent": 70}, "interband_ε2": {"0.5 eV": 19, "0.75 eV": 23, "1 eV": 14, "1.25 eV": 12, "1.5 eV": 15, "2 eV": 22, "3 eV": 4.2, "5 eV": 2.8}, "plasmonic_quality_−ε1/ε2_at_633_nm": 0.78, "colour_CIELAB": {"L*": 92, "a*": -4, "b*": -1, "C*": 4}, "sunlight_absorbed_by_an_opaque_piece_percent": 18, "daylight_through_a_10_nm_film_percent": 21, "width_of_hyperbolic_range_eV": 0.0, "absorption_of_a_small_sphere_in_water_um2_per_um3": {"400 to 700 nm": 12, "700 to 1350 nm": 3.0}, "mean_interband_ε2_from_800_to_2500_nm": 16}, "ground_state": {"method": "r²SCAN", "program": "dft", "energy_above_hull_meV_per_atom": 49, "magnetic_order": "none"}, "notes_on_the_results": {"notes": ["The free electrons' plasma energy is 8.43 eV (8.5 across c and 8.4 along c). With the transitions between bands, the lowest plasmon lies at 11.24 eV, where the mean ε₁ rises through zero and ε₂, with the free electrons' part, is 1.0.", "Up to 8 eV, the mean ε₂ of the transitions between bands has local peaks of 22 at 1.9 eV and 4.6 at 4.3 eV. It is already over 1 at 0.3 eV, the lowest energy that is looked at, so no onset is given. A clear window, in which it stays under 1 just above the plasmon, is looked for only where the plasmon lies under 5 eV.", "Between 0.5 and 5 eV, a small sphere of it in water absorbs with its most prominent peak at 1.76 eV, where its cross-section for each volume is 7.3 μm² per μm³ and ε is −14 + 21i for the polarisation that absorbs most. By 5 eV that cross-section has risen further, to 185. The sphere's plasmon needs ε₁ near −3.5 and a small ε₂."]}, "run_times": {"this_property": ["r²SCAN single point with independent-particle optics (8 atoms, 490 k-points, 245-point k-mesh for the optics, 99 bands, k·p interpolation between the k-points): 88 s on 4 vCPUs (Intel Xeon)."]}}